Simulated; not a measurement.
{"formula": "Hf4VIr3", "space_group": "I4/mmm", "property": "electric field gradients and quadrupole couplings", "method": {"name": "r²SCAN", "program": "dft", "known_error": "These runs use the DFT code's usual PAW data, as the ground state did."}, "notes": ["The gradients are for atoms at rest. Vzz is the tensor's principal value of largest size. A coupling is the size of eQVzz/h, for the isotope's tabulated quadrupole moment Q (Stone, IAEA, INDC(NDS)-0833, 2021). A site's number counts its element's sites in the structure's order.", "Spin–orbit coupling is left out, which can move the gradients at and beside Hf and Ir. In our tests it moved some heavy elements' by next to nothing, and Bi's in Bi₂Se₃ by over half.", "The gradients are those of the magnetic state, whose order, uneven filling of the orbitals or slight distortion can give a site a gradient or an asymmetry that the structure's symmetry forbids. Where it makes a site's atoms differ, the largest is given. An NQR line leaves out the hyperfine field of that order, which would split it.", "The remaining notes are on the crystal's structure and ground state.", "r²SCAN can give a metal moments that are too large, or that the real one lacks, and can choose the wrong order."], "caution": "Some of these results are doubtful; see the notes after them.", "values": {"sites": {"Hf": {"Vzz_1e21_V_per_m2": -5.78, "asymmetry": 0.31, "isotope": "177Hf", "quadrupole_coupling_size_MHz": 471, "highest_NQR_line_MHz": 100.0}, "V": {"Vzz_1e21_V_per_m2": -0.09, "asymmetry": 0.0, "isotope": "51V", "quadrupole_coupling_size_MHz": 0.108, "highest_NQR_line_MHz": 0.023}, "Ir1": {"Vzz_1e21_V_per_m2": 17.0, "asymmetry": 0.0, "Vzz_axis": "along c", "isotope": "191Ir", "quadrupole_coupling_size_MHz": 336, "highest_NQR_line_MHz": 168}, "Ir2": {"Vzz_1e21_V_per_m2": -11.8, "asymmetry": 0.0, "Vzz_axis": "along c", "isotope": "191Ir", "quadrupole_coupling_size_MHz": 232, "highest_NQR_line_MHz": 116}}}, "structure": {"cell": {"a": 4.649, "c": 12.805}, "sites": [["Hf", "8g", 0, 0.5, 0.1252], ["V", "2a", 0, 0, 0], ["Ir", "2b", 0, 0, 0.5], ["Ir", "4e", 0, 0, 0.248]], "relaxed_in": "r²SCAN", "starting_structure": "a calculated one from the Alexandria database"}, "ground_state": {"method": "r²SCAN", "program": "dft", "energy_above_hull_meV_per_atom": 62, "magnetic_order": "ferromagnetic", "kind_of_order_is_decided_in_this_method": false}, "notes_on_the_results": {"notes": ["By Löwdin's projections in the DFT code, Ir1's d orbitals hold 7.87 electrons, and dxy + dx²−y² − (dxz + dyz)/2 − dz² is +0.01, with z along the axis of Vzz; Ir2's d orbitals hold 8.02 electrons, and dxy + dx²−y² − (dxz + dyz)/2 − dz² is +0.06, with z along the axis of Vzz. These counts move charge from anions to cations, so they compare only between sites with like neighbours, and to about 0.03 electron. A positive imbalance makes Vzz more positive, but uneven p orbitals, which aren't counted, often outweigh it.", "The gradient at Ir1 and Ir2 is less sure than the known error says.", "At Hf and V, a coarser mesh of k-points may change the gradient by up to a quarter, or by 0.04 × 10²¹ V/m² where it is small.", "The remaining notes are on the crystal's structure and ground state.", "The magnetic order is undecided, since the lowest states are too close to rank with confidence."]}, "run_times": {"this_property": ["r²SCAN single point with electric field gradients (8 atoms, 3,087 k-points, spin-polarised): 89 s on 16 vCPUs (Intel Xeon).", "r²SCAN single point with electric field gradients on a coarser k-mesh as a check (8 atoms, 1,600 k-points, spin-polarised): 5.5 min on 4 vCPUs (Intel Xeon).", "r²SCAN single point (8 atoms, 784 k-points, spin-polarised): 1.9 min on 4 vCPUs (AMD EPYC).", "Together these used 53 vCPU-minutes."]}}